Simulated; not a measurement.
{"formula": "Ba2AgBi", "space_group": "Fm-3m", "property": "spin–orbit splittings at the band edges", "method": {"name": "r²SCAN with spin–orbit coupling", "program": "dft", "known_error": "In our tests on 11 semiconductors with no atom heavier than tellurium, r²SCAN's split-off energies were typically 5% under the measured ones (in Carrier and Wei, arXiv:cond-mat/0403409), while its gaps are usually too narrow, and its spin splittings have had only one test against measurement (Sakano et al., arXiv:1205.3005)."}, "notes": ["The bands, and so the gap, were made self-consistent with spin–orbit coupling, with no atom moved.", "The crystal has an inversion, which with time reversal keeps every level twofold, so no band's spins are split.", "Coordinates of k are in the reciprocal axes of the conventional cell."], "caution": "The crystal's structure or ground state is in some doubt; see the notes after the results.", "structure": {"cell": {"a": 8.346}, "sites": [["Ba", "8c", 0.25, 0.25, 0.25], ["Ag", "4a", 0, 0, 0], ["Bi", "4b", 0.5, 0.5, 0.5]], "relaxed_in": "r²SCAN+rVV10", "starting_structure": "a calculated one from the Alexandria database"}, "values": {"r²SCAN_gap_without_the_coupling_eV": 0.29, "r²SCAN_gap_with_the_coupling_eV": 0.23, "valence_top_at": "near k = (0.4, 0.4, 0.4)", "conduction_bottom_at": "near k = (0.43, 0, 0)", "valence_spin_splitting_meV": 0, "valence_spin_splitting_coefficient_α_eV_Å": 0, "conduction_spin_splitting_meV": 0, "conduction_spin_splitting_coefficient_α_eV_Å": 0}, "ground_state": {"method": "r²SCAN+rVV10", "program": "dft", "energy_above_hull_meV_per_atom": 48, "magnetic_order": "none"}, "notes_on_the_results": {"notes": ["Without the coupling, neither edge is a threefold level that lies clear of the other bands, so no split-off energy is given.", "The remaining notes are on the crystal's structure and ground state.", "In r²SCAN+rVV10, a gap as narrow as this crystal's is often half the real one, or less."]}, "run_times": {"this_property": ["r²SCAN single point, 2 runs (4 atoms): 5 s (4×4×4 k-mesh) and 7 s (7×7×7 k-mesh) on 4 vCPUs (AMD EPYC).", "r²SCAN single point with band energies, 3 runs (4 atoms, 6×6×6 k-mesh): from 6 s (bands at 20 k-points) to 9 s (bands at 49 k-points) on 4 vCPUs (AMD EPYC), summing to 21 s.", "r²SCAN+SOC single point with band energies (4 atoms, 5×5×5 k-mesh, with a search for the band edges over many further k-points): 7 s on 16 vCPUs (AMD EPYC).", "Together these used 4.1 vCPU-minutes."]}}